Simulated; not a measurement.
{"formula": "Tl2CoBr4", "space_group": "P2_1/m", "property": "electric field gradients and quadrupole couplings", "method": {"name": "r²SCAN+U+rVV10 (U = 2.3 eV on Co)", "program": "dft", "known_error": "In our tests on 74 crystals, none a known magnet or with a U, 83 quadrupole couplings lay typically 10% from the measured ones, but small ones can be far off, and in four salts with nearly degenerate d orbitals Fe's Mössbauer splittings were mostly 1.6 to 3 times too large."}, "notes": ["The gradients are for atoms at rest. Vzz is the tensor's principal value of largest size. A coupling is the size of eQVzz/h, for the isotope's tabulated quadrupole moment Q (Stone, IAEA, INDC(NDS)-0833, 2021). A site's number counts its element's sites in the structure's order.", "Spin–orbit coupling is left out, which can move the gradients at and beside Tl. In our tests it moved some heavy elements' by next to nothing, and Bi's in Bi₂Se₃ by over half.", "We haven't compared a gradient at Tl1 and Tl2 with measurement, so the known error doesn't cover it.", "The gradients are those of the magnetic state, whose order, uneven filling of the orbitals or slight distortion can give a site a gradient or an asymmetry that the structure's symmetry forbids. Where it makes a site's atoms differ, the largest is given. An NQR line leaves out the hyperfine field of that order, which would split it.", "The remaining notes are on the crystal's structure and ground state.", "In our tests on five chlorides and bromides, the gap in r²SCAN with a U was up to 1.5 eV too narrow.", "r²SCAN+U+rVV10 can choose the wrong magnetic order, or give one to a crystal that really has none."], "caution": "The crystal's structure or ground state is in some doubt; see the notes after the results.", "values": {"sites": {"Tl1": {"Vzz_1e21_V_per_m2": -7.96, "asymmetry": 0.79}, "Tl2": {"Vzz_1e21_V_per_m2": -3.44, "asymmetry": 0.03}, "Co": {"Vzz_1e21_V_per_m2": 1.11, "asymmetry": 0.13, "isotope": "59Co", "quadrupole_coupling_size_MHz": 11.2, "highest_NQR_line_MHz": 2.41}, "Br1": {"Vzz_1e21_V_per_m2": 18.2, "asymmetry": 0.03, "Vzz_axis": "towards a neighbouring Co", "isotope": "79Br", "quadrupole_coupling_size_MHz": 136, "highest_NQR_line_MHz": 68.0}, "Br2": {"Vzz_1e21_V_per_m2": 16.8, "asymmetry": 0.28, "Vzz_axis": "towards a neighbouring Co", "isotope": "79Br", "quadrupole_coupling_size_MHz": 125, "highest_NQR_line_MHz": 63.5}, "Br3": {"Vzz_1e21_V_per_m2": 11.5, "asymmetry": 0.18, "Vzz_axis": "towards a neighbouring Co", "isotope": "79Br", "quadrupole_coupling_size_MHz": 86.0, "highest_NQR_line_MHz": 43.2}}}, "structure": {"cell": {"a": 6.924, "b": 7.269, "c": 9.39, "beta": 109.81}, "sites": [["Tl", "2e", 0.1972, 0.25, 0.0361], ["Tl", "2e", 0.2923, 0.25, 0.585], ["Co", "2e", 0.7993, 0.25, 0.2159], ["Br", "2e", 0.5697, 0.25, 0.3579], ["Br", "2e", 0.6254, 0.25, 0.9449], ["Br", "4f", -0.0288, 0.4921, 0.7147]], "relaxed_in": "r²SCAN+U+rVV10 (U = 2.3 eV on Co)", "starting_structure": "a calculated one, made by putting other elements into a structure from the Materials Project or the Crystallography Open Database and relaxing it with the learned potential PET-OMat"}, "ground_state": {"method": "r²SCAN+U+rVV10", "program": "dft", "energy_above_hull_meV_per_atom": 6, "magnetic_order": "antiferromagnetic"}, "notes_on_the_results": {"notes": ["By Löwdin's projections, Br1's p orbital along the axis of Vzz holds 1.73 electrons, and the two across it 1.87 each on average; Br2's p orbital along the axis of Vzz holds 1.74 electrons, and the two across it 1.86 each on average; Br3's p orbital along the axis of Vzz holds 1.78 electrons, and the two across it 1.82 each on average. These counts move charge from anions to cations, so they compare only between sites with like neighbours, and to about 0.03 electron. In our tests an imbalance of under 0.2 electron followed the gradient poorly.", "The remaining notes are on the crystal's structure and ground state.", "The electrons with a U may settle in several states, and this is the lowest that a search found in this cell."]}, "run_times": {"this_property": ["r²SCAN+U+rVV10 single point with electric field gradients (28 atoms, 45 k-points, spin-polarised): 89 s on 16 vCPUs (Intel Xeon).", "r²SCAN+U+rVV10 single point (28 atoms, 45 k-points, spin-polarised): 1.9 min on 16 vCPUs (Intel Xeon).", "Together these used 54 vCPU-minutes."]}}